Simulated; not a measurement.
{"formula": "Nb6WRh", "space_group": "I4/mmm", "property": "orbital make-up of the electronic states", "method": {"name": "r²SCAN, with Löwdin's projections of the states", "program": "our DFT code", "known_error": "In our tests on 61 crystals, our DFT code and VASP agreed within 0.05 eV on a centre and 1 point on a share nine times in ten, but another choice of orbitals often changes a share by 10 to 60% of itself, and typically moves a centre by 0.1 eV, or by 0.3 for an early metal's d and 0.7 for a metal's p."}, "notes": ["Our DFT code projects the states on free atoms' orbitals, made orthogonal by Löwdin's method, and our own script averages over energy, so counts and shares are approximate.", "A shell's centre is the mean energy of the middle 80% of its filled states, over all its element's atoms, and its marks are the means around their 10% and 90% points. Its count includes its share of the bonds, so a formally empty shell has one too.", "Energies are from the Fermi level, and states are counted down to −12 eV, or −17 for Nb 4d and W 5d. A shell may have gaps between its marks, so its centre is a mean and needn't be a level. Weight in a distant band can pull a mark far out, and the centre too.", "Densities of states are of both spins, and are converged to about 5%, except beside narrow peaks and in dips. Those at the Fermi level are averaged over about 0.1 eV, so beside a steep edge they take in its tail.", "The rest of the states lies in shells that aren't named, such as most elements' outer s, or in no orbital, as between the atoms. Most metals' empty p shells aren't projected on, so their neighbours' counts and shares take in part of that weight.", "These states are calculated without spin–orbit coupling, which would split W 5d."], "structure": {"cell": {"a": 4.587, "c": 13.051}, "sites": [["Nb", "4e", 0, 0, 0.2472], ["Nb", "8g", 0, 0.5, 0.1229], ["W", "2a", 0, 0, 0], ["Rh", "2b", 0, 0, 0.5]], "relaxed_in": "r²SCAN", "starting_structure": "a calculated one from the Alexandria database"}, "values": {"filled_shells": {"Nb 4d": {"electrons_per_atom": 4.2, "centre_eV": -2.09, "lower_mark_eV": -4.0, "upper_mark_eV": -0.6}, "W 5d": {"electrons_per_atom": 5.0, "centre_eV": -2.15, "lower_mark_eV": -4.1, "upper_mark_eV": -0.7}, "Rh 4d": {"electrons_per_atom": 8.1, "centre_eV": -3.39, "lower_mark_eV": -4.4, "upper_mark_eV": -1.5}}, "states_at_the_fermi_level_per_eV_per_atom": 0.65, "mean_states_per_eV_per_atom_in_ranges_from_the_fermi_level": {"−1.5 to 0 eV": 1.14, "−0.3 to 0 eV": 0.66, "0 to 0.3 eV": 0.75, "0 to 1.5 eV": 0.77}, "shares_at_the_fermi_level_percent": {"Nb 4d": 64, "W 5d": 11, "Rh 4d": 11, "the rest": 15}, "states_at_the_fermi_level_per_eV_per_atom_of_its_element": {"Nb 4d": 0.55, "W 5d": 0.55, "Rh 4d": 0.55}}, "ground_state": {"method": "r²SCAN", "program": "our DFT code", "energy_above_hull_meV_per_atom": 45, "magnetic_order": "none"}, "notes_on_the_results": {"notes": ["Within 1.5 eV of the Fermi level the density of states, per eV and atom and averaged over about 0.1 eV, is highest (1.52) at −1.05 eV. Within 1.5 eV of the Fermi level it is lowest (0.56) at +1.15 eV."]}, "run_times": {"this_property": ["Our DFT code, r²SCAN single point with density of states (8 atoms, 8×8×8 k-mesh, 15×15×15 k-mesh for the density of states): 34 s on 16 vCPUs (Intel Xeon)."]}}